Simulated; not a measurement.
{"formula": "C12H12F3NO3S", "space_group": "P1", "property": "refractive index and optical absorption", "method": {"name": "r²SCAN+rVV10 by independent particles, moved to HSE06's gap, without excitons, local fields, phonons or spin–orbit coupling", "program": "dft", "known_error": "In our tests on three crystals of molecules or rare-gas atoms the refractive index was 6 to 9% too high, partly because their relaxed cells are denser than the measured ones."}, "notes": ["Local fields, which are strong in a molecule or a molecular ion, would lower the index most along its bonds, and can halve the birefringence, though they hardly changed a carbonate's.", "The onsets rest on HSE06's gap, which is too narrow in such crystals, and leave out excitons, which lower a real edge and so take back much of that error, or reverse it. In our two tests, that gap lay 0.3 and 0.4 eV above the measured edge of absorption.", "Coordinates of k are in the reciprocal axes of the conventional cell.", "The remaining notes are on the crystal's structure and ground state.", "In a crystal of molecules, the gap in r²SCAN+rVV10 was typically 35 to 45% narrower than by G₀W₀ in our tests."], "caution": "The crystal's structure or ground state is in some doubt; see the notes after the results.", "structure": {"cell": {"a": 4.902, "b": 6.372, "c": 10.794, "alpha": 83.55, "beta": 74.28, "gamma": 67.28}, "sites": [["C", "1a", 0, 0, 0], ["C", "1a", 0.0169, 0.1669, 0.0674], ["C", "1a", 0.0834, 0.349, 0.7202], ["C", "1a", 0.1921, 0.3816, 0.4787], ["C", "1a", 0.1466, 0.7701, 0.0236], ["C", "1a", 0.1835, 0.1008, 0.1596], ["C", "1a", 0.3301, 0.311, 0.5927], ["C", "1a", 0.3136, 0.9474, 0.6797], ["C", "1a", 0.3108, 0.7075, 0.117], ["C", "1a", 0.3345, 0.8706, 0.1854], ["C", "1a", 0.5177, 0.0555, 0.5887], ["C", "1a", 0.52, 0.803, 0.2833], ["H", "1a", 0.1601, 0.3964, 0.795], ["H", "1a", 0.1367, 0.6433, 0.9682], ["H", "1a", 0.2018, 0.2293, 0.2112], ["H", "1a", 0.4631, 0.4154, 0.5894], ["H", "1a", 0.3722, 0.8202, 0.3809], ["H", "1a", 0.4253, 0.5284, 0.1356], ["H", "1a", 0.5958, -0.0184, 0.4934], ["H", "1a", 0.7189, 0.0141, 0.6257], ["H", "1a", 0.679, 0.6267, 0.2718], ["H", "1a", 0.6502, 0.9118, 0.2753], ["H", "1a", 0.8632, 0.4782, 0.7143], ["H", "1a", 0.9053, 0.3452, 0.0459], ["O", "1a", 0.3578, 0.7467, 0.6927], ["O", "1a", 0.5755, 0.3062, 0.9051], ["O", "1a", 0.731, 0.8995, 0.8503], ["N", "1a", 0.0613, 0.123, 0.7477], ["S", "1a", 0.8056, 0.0825, 0.8781], ["F", "1a", 0.4104, 0.3428, 0.3668], ["F", "1a", 1.0158, 0.2653, 0.4719], ["F", "1a", 1.015, 0.6037, 0.4796]], "relaxed_in": "r²SCAN+rVV10", "starting_structure": "a measured one from the Crystallography Open Database"}, "values": {"refractive_index_at_long_wavelengths": 1.68, "electronic_permittivity": 2.83, "refractive_index_at_589_nm": 1.71, "refractive_index_at_589_nm_by_polarisation": {"at 41° from a": 1.58, "at 29° from c": 1.77, "at 36° from b": 1.78}, "birefringence_at_long_wavelengths": 0.177, "birefringence_at_589_nm": 0.195, "abbe_number": 31, "onset_of_direct_absorption_at_1_per_μm_eV": 5.02, "onset_above_band_gap_eV": 0.0, "onset_of_direct_absorption_at_10_per_μm_eV": 5.02, "direct_absorption_at_589_nm_per_μm": 0, "efficiency_of_an_ideal_solar_cell_0.5_μm_thick_by_direct_absorption_percent": 0.0}, "ground_state": {"method": "r²SCAN+rVV10", "program": "dft", "energy_above_hull_meV_per_atom": 260, "magnetic_order": "none"}, "notes_on_the_results": {"notes": ["Every transition is moved up by 0.80 eV, which makes the least direct gap 5.02 eV, as in HSE06. That is also its band gap.", "The transition across r²SCAN+rVV10's least direct gap, at the zone-boundary point k = (0.5, 0.5, 0.5), is allowed: its Kane energy 2|p|²/m is 1.72 eV, as a mean over polarisations.", "Some polarisation reaches 1 per μm at 5.02 eV, and at 5.52 eV all of them do, a spread of 0.50 eV. The first polarisation lies at 29° from c and the last at 38° from a, 81° apart.", "Up to 12 eV, the mean ε₂, smoothed by 0.1 eV, has peaks of 3.1 at 5.5 eV and 3.3 at 6.0 eV.", "The remaining notes are on the crystal's structure and ground state.", "The crystal's relaxation moved far from the starting structure.", "Its volume ends 10% smaller than in the measured structure from which it began. The calculation leaves out thermal and zero-point expansion."]}, "run_times": {"this_property": ["HSE06 single point with band energies (32 atoms, 24 k-points, bands at 4 k-points): 20 s on 16 vCPUs (AMD EPYC).", "r²SCAN+rVV10 single point with independent-particle optics (32 atoms, 60 k-points, 30-point k-mesh for the optics, 130 bands, k·p interpolation between the k-points): 1.7 min on 16 vCPUs (Intel Xeon).", "r²SCAN+rVV10 single point with independent-particle optics (32 atoms, 60 k-points, 1 k-point for the optics, 48 empty bands): 24 s on 16 vCPUs (AMD EPYC).", "Together these used 39 vCPU-minutes."]}}